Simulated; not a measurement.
{"formula": "Ba8Ag2Ga", "space_group": "Cm", "property": "relaxed structure and formation energy", "method": {"name": "r²SCAN", "program": "dft", "known_error": "On alloys and other crystals with few anions or none in our tests, it missed measured formation enthalpies by 0.05 eV per atom and volumes by 1.5% on average. Its competing phases and elements may have used any of our builds. Put on one zero, their energies agreed within 0.13 meV per atom in nine of ten, but about one magnetic run in fifty ended in another state."}, "notes": ["The hull is built from a list of measured and predicted phases of these elements, in the same method. Most of those were relaxed by a learned potential and then loosely by DFT, which in a few left the potential's cell as it was.", "In our tests the cohesive energies of 22 transition metals missed by 0.4 eV per atom on average, and a compound carries its elements' errors in proportion.", "The states at the Fermi level are averaged over about 0.1 eV.", "A label such as Ba1 counts that element's sites, in the structure's order.", "The formation energy is relative to bcc Ba, fcc Ag and α-Ga.", "Our list of phases has no other structure of this formula, so none was compared.", "r²SCAN can give a metal moments that are too large, or that the real one lacks, and can choose the wrong order."], "caution": "Some of these results are doubtful; see the notes after them.", "structure": {"cell": {"a": 10.157, "b": 14.428, "c": 7.857, "beta": 107.6}, "sites": [["Ba", "2a", 0, 0, 0], ["Ba", "2a", 0.2899, 0, 0.6013], ["Ba", "4b", 0.1361, 0.3074, 0.777], ["Ba", "4b", 0.3514, 0.3664, 0.3987], ["Ba", "4b", 0.4332, 0.1408, 0.1514], ["Ag", "4b", 0.1515, 0.179, 0.3069], ["Ga", "2a", 0.6612, 0, 0.0396]], "relaxed_in": "r²SCAN", "before_relaxation": {"source": "a calculated one from the Alexandria database", "space_group": "Cm", "cell": {"a": 10.203, "b": 15.045, "c": 7.439, "beta": 108.7}, "sites": [["Ba", "2a", 0, 0, 0], ["Ba", "2a", 0.3006, 0, 0.6178], ["Ba", "4b", 0.1421, 0.2967, 0.8007], ["Ba", "4b", 0.3594, 0.3688, 0.4052], ["Ba", "4b", 0.4403, 0.1353, 0.1767], ["Ag", "4b", 0.1543, 0.1845, 0.3076], ["Ga", "2a", 0.6564, 0, 0.0297]]}}, "values": {"formation_energy_eV_per_atom": -0.121, "energy_above_hull_meV_per_atom": 67, "cohesive_energy_eV_per_atom": 2.38, "band_gap_eV": 0.0, "states_at_fermi_level_per_eV_per_atom": 0.89, "unenhanced_sommerfeld_coefficient_mJ_per_K2_per_mol_of_atoms": 2.11, "density_g_per_cm3": 4.19, "volume_Å3_per_atom": 49.89, "magnetic_order": "ferromagnetic", "kind_of_order_is_decided_in_this_method": false, "net_moment_μB_per_formula_unit": 0.35, "dimensions_of_bonding": 3, "is_polar": true, "nearest_neighbours_Å": {"Ba–Ag": 3.33, "Ba–Ga": 3.39}, "neighbours": {"Ba1": "1 Ga at 3.55 Å, 2 Ag at 3.55 Å and 7 Ba at 4.32 to 4.75 Å", "Ba2": "2 Ag at 3.47 Å (96° apart), 1 Ga at 4.27 Å and 2 Ba at 4.37 Å", "Ba3": "1 Ga at 3.43 Å, 6 Ba at 4.14 to 4.53 Å and 2 Ag at 4.18 and 4.52 Å", "Ba4": "2 Ag at 3.33 and 3.40 Å, 1 Ga at 3.48 Å and 6 Ba at 3.86 to 4.32 Å", "Ba5": "1 Ga at 3.39 Å, 2 Ag at 3.40 and 3.48 Å and 5 Ba at 4.01 to 4.26 Å", "Ag": "7 Ba (6 at 3.33 to 3.55 and 1 at 4.18 Å)", "Ga": "8 Ba (7 at 3.39 to 3.55 and 1 at 4.27 Å) [distorted square antiprism]"}, "lowest_mixture_of_other_formulas": [{"formula": "Ba", "share_of_atoms": 0.442}, {"formula": "BaAg", "space_group": "Pnma", "share_of_atoms": 0.364, "formation_energy_eV_per_atom": -0.267, "structure_is_from": "the Materials Project"}, {"formula": "Ba8Ga7", "space_group": "P2_13", "share_of_atoms": 0.195, "formation_energy_eV_per_atom": -0.468, "structure_is_from": "the Materials Project"}], "energy_above_that_mixture_meV_per_atom": 67}, "notes_on_the_results": {"notes": ["DFT reaches this structure both by itself and after a learned potential has taken the relaxation's first steps. No distortion of lower symmetry was looked for, except any that an order of spins or orbitals brings, so the crystal may be unstable against one.", "The magnetic order is undecided, since no order with opposed spins was tried."]}, "run_times": {"relaxation_and_ground_state": ["The learned potential PET-MAD, first guess at the structure, which DFT may not use (11 atoms): 10 s on 4 vCPUs (AMD EPYC).", "r²SCAN single point, 3 runs (11 atoms): from 60 s (80 k-points, light settings) to 2.2 min (3×3×3 k-mesh, spin-polarised) on 4 vCPUs (Intel Xeon), summing to 5.1 min.", "r²SCAN single point, 2 runs (11 atoms, 80 k-points, spin-polarised, light settings): 75 to 98 s each on 16 vCPUs (Intel Xeon).", "r²SCAN relaxation, 6 runs (11 atoms): from 58 s (160 k-points, 2 steps) to 11 min (80 k-points, spin-polarised, 11 steps) on 16 vCPUs (Intel Xeon), summing to 24 min.", "r²SCAN single point with band energies (11 atoms, 160 k-points, bands at 154 k-points, spin-polarised): 6.9 min on 16 vCPUs (Intel Xeon).", "Together these used 9.4 vCPU-hours."]}}